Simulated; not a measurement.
{"formula": "CsCoF4", "space_group": "I4/mcm", "property": "altermagnetism and spin splitting", "method": {"name": "r²SCAN+U (U = 2.3 eV on Co)", "program": "dft", "known_error": "Its classing of a given order agreed with a second analysis for all 137 antiferromagnets in our tests, and r²SCAN overstated the largest splitting by 40% in the one metal that we set against photoemission (Yang et al., arXiv:2405.12575)."}, "notes": ["These values belong to the calculated collinear order, which may well not be the real one, and another order would have others.", "The remaining notes are on the crystal's structure and ground state.", "A measured crystal that otherwise matches it is reported with a distortion to a lower symmetry, which the calculated one lacks.", "In our tests on five chlorides and bromides, the gap in r²SCAN with a U was up to 1.5 eV too narrow. We have tested no fluoride, whose gap may be several eV too narrow.", "r²SCAN+U can choose the wrong magnetic order, or give one to a crystal that really has none."], "caution": "The crystal's structure or ground state is in some doubt; see the notes after the results.", "values": {"is_altermagnet": true, "largest_spin_moment_within_a_sphere_μB": 3.08, "wave_type": "d", "mean_splitting_in_the_top_1_eV_of_filled_states_eV": 0.01, "mean_splitting_in_the_bottom_1_eV_of_empty_states_eV": 0.004, "largest_splitting_in_those_filled_states_eV": 0.075, "is_clearly_below_other_sorts_of_order": false, "best_other_order_less_best_altermagnet_meV_per_magnetic_atom": 0.3}, "structure": {"cell": {"a": 12.544, "c": 12.955}, "sites": [["Cs", "4a", 0, 0, 0.25], ["Cs", "16l", 0.1612, 0.6612, 0.1763], ["Co", "4d", 0, 0.5, 0], ["Co", "16k", 0.0769, 0.2082, 0], ["F", "8g", 0, 0.5, 0.1405], ["F", "8h", 0.2783, 0.7783, 0], ["F", "16k", 0.0011, 0.6558, 0], ["F", "16k", 0.0665, 0.856, 0], ["F", "32m", 0.0797, 0.2093, 0.1409]], "relaxed_in": "r²SCAN+U (U = 2.3 eV on Co)", "starting_structure": "a measured one from the Crystallography Open Database"}, "ground_state": {"method": "r²SCAN+U", "program": "dft", "energy_above_hull_meV_per_atom": 0, "magnetic_order": "antiferromagnetic"}, "notes_on_the_results": {"notes": ["In the calculated order, spins are opposed in all of the Co1–Co2 pairs at 3.79 Å and in none of the Co2–Co2 pairs at 3.81 Å. An element's sites are numbered as they come in the structure. The real crystal's pattern can be another.", "It is an altermagnet, of d-wave type. No translation or inversion takes one spin's atoms to the other's, but a fourfold rotation does. So the two spins' bands are split, with a sign that changes across two surfaces through Γ. Of the orders that were searched, the best that isn't an altermagnet lies within 0.5 meV per Co of it, which is too close to rank. That compares the best order of each sort on the structure and k-points of the search's rougher runs, and so leaves out what each gains by relaxing. The two oppose about the same shares of the near pairs of spins, so a list of orders by those shares may show them as one. An order that alternates from cell to cell is no altermagnet. For each of the 3 distinct ways to double the cell, the one that is most like this order was also run, with no atom moved from this order's own relaxed structure. The lowest of those, which alternates across the (001) planes, lies within 0.5 meV per Co of it, which is too close to rank. The energy that is given for the best other order counts the lowest of the doubled cells too.", "The splittings leave out spin–orbit coupling, and are between each band and the same band of the other spin at its k-point. A mean splitting is over a mesh of 251 k-points that is skewed to keep off the planes where symmetry allows no splitting. The largest splitting found in the top 1 eV of the filled states is 0.075 eV, between −0.43 and −0.36 eV from the valence top, at a point near k = (0.25, 0.25, 0). Bands are paired in order of energy, which understates a splitting where they cross. Here k is in the reciprocal axes of the conventional cell.", "The remaining notes are on the crystal's structure and ground state.", "An atom of Co has a shortest bond of 1.82 Å, against 1.68 in the starting structure. So it may have ended in a higher spin state than the real crystal's, and then the structure, moments and gap aren't the real one's.", "The crystal's relaxation began in space group I-4c2 with 60 atoms in the primitive cell, and ended within 0.03 Å of the higher symmetry of space group I4/mcm."]}, "run_times": {"this_property": ["r²SCAN+U single point with band energies, 2 runs (60 atoms, 45 k-points, spin-polarised): 5.0 min (bands at 62 k-points) and 7.3 min (bands at 63 k-points) on 16 vCPUs (Intel Xeon).", "r²SCAN+U single point, 4 runs (spin-polarised): from 2.2 min to 6.0 min (both of those: 120 atoms, 16 k-points) on 16 vCPUs (Intel Xeon), summing to 15 min.", "Together these used 7.2 vCPU-hours."]}}